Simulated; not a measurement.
{"formula": "Ti2VO2(PO4)2", "space_group": "P2_1/c", "property": "relaxed structure and formation energy", "method": {"name": "r²SCAN+U (U = 1.4 eV on Ti and 1 eV on V)", "program": "dft", "known_error": "On oxides and halides with a U in our tests, it missed measured formation enthalpies by 0.03 eV per atom and volumes by 1% on average. Its competing phases and elements may have used one too. Put on one zero, their energies agreed within 0.13 meV per atom in nine of ten, but about one magnetic run in fifty ended in another state."}, "notes": ["A learned potential took the relaxation's first steps, and DFT finished it. No distortion of lower symmetry was looked for, except any that an order of spins or orbitals brings, so the crystal may be unstable against one.", "The hull is built from a list of measured and predicted phases of these elements, in the same method. Most of those were relaxed by a learned potential and then loosely by DFT, which in a few left the potential's cell as it was.", "The energies of the metals with a U, and of O₂, F₂ and Cl₂, each have a shift that is fitted to measured formation enthalpies.", "A label such as O1 counts that element's sites, in the structure's order.", "The formation energy is relative to Ti's fitted energy, V's fitted energy, black P (measured enthalpies usually start from red P or else from white P, which lies higher) and O₂'s fitted energy.", "Our list of phases has no other structure of this formula, so none was compared.", "In our tests on oxides, the gap in r²SCAN with a U missed measured ones by 0.5 eV on average, and was about as often too wide as too narrow.", "r²SCAN+U can choose the wrong magnetic order, or give one to a crystal that really has none."], "caution": "Some of these results are doubtful; see the notes after them.", "structure": {"cell": {"a": 7.377, "b": 7.442, "c": 7.334, "beta": 119.29}, "sites": [["Ti", "4e", 0.2658, 0.2239, 0.7901], ["V", "2a", 0, 0, 0], ["P", "4e", 0.2476, 0.6221, 0.9982], ["O", "4e", 0.0589, 0.7482, 0.909], ["O", "4e", 0.2224, 0.0041, 0.3201], ["O", "4e", 0.2309, 0.1621, 1.0026], ["O", "4e", 0.2598, 0.5101, 0.1786], ["O", "4e", 0.4419, 0.7374, 0.0744]], "relaxed_in": "r²SCAN+U (U = 1.4 eV on Ti and 1 eV on V)", "before_relaxation": {"source": "a guess, made by putting other elements into another crystal's structure, and relaxing or resizing it with learned potentials", "space_group": "P2_1/c", "cell": {"a": 7.375, "b": 7.446, "c": 7.406, "beta": 119.7}, "sites": [["Ti", "4e", 0.2579, 0.2262, 0.7847], ["V", "2a", 0, 0, 0], ["P", "4e", 0.2513, 0.6191, 0.9998], ["O", "4e", 0.0671, 0.7496, 0.9191], ["O", "4e", 0.2126, 0.003, 0.3158], ["O", "4e", 0.2241, 0.1598, 0.9968], ["O", "4e", 0.2654, 0.5055, 0.1765], ["O", "4e", 0.4509, 0.7262, 0.0729]]}}, "values": {"formation_energy_eV_per_atom": -2.845, "energy_above_hull_meV_per_atom": 0, "band_gap_eV": 0.97, "gap_is_direct": true, "least_direct_gap_eV": 0.97, "density_g_per_cm3": 3.49, "volume_Å3_per_atom": 11.71, "magnetic_order": "antiferromagnetic", "kind_of_order_is_decided_in_this_method": false, "net_moment_μB_per_formula_unit": 0.0, "dimensions_of_bonding": 3, "is_polar": false, "nearest_neighbours_Å": {"P–O": 1.52, "Ti–O": 1.76, "V–O": 2.08}, "neighbours": {"Ti": "6 O at 1.76 to 2.17 Å [TiO₆ octahedron, uneven bonds, angles 75 to 101°]", "V": "6 O (2 at 2.08, 2 at 2.10 and 2 at 2.11 Å) [VO₆ octahedron, angles 77 to 103°]", "P": "4 O (1 at 1.52, 2 at 1.53 and 1 at 1.54 Å)", "O1 and O2": "1 P at 1.53 to 1.54 Å, 1 V at 2.10 to 2.11 Å and 1 Ti at 2.08 to 2.12 Å", "O3": "2 Ti at 1.76 and 2.17 Å and 1 V at 2.08 Å", "O4 and O5": "1 P at 1.52 to 1.53 Å and 1 Ti at 1.90 to 1.92 Å (P–O–Ti 148 to 154°)"}, "shortest_distances_of_other_pairs_Å": {"Ti–V": 2.92, "Ti–Ti": 3.69}, "lowest_mixture_of_other_formulas": [{"formula": "TiPO4", "space_group": "Cmcm", "share_of_atoms": 0.4, "formation_energy_eV_per_atom": -2.883, "structure_is_from": "the Materials Project"}, {"formula": "VPO4", "space_group": "Cmcm", "share_of_atoms": 0.4, "formation_energy_eV_per_atom": -2.574, "structure_is_from": "the Materials Project"}, {"formula": "TiO2", "space_group": "I4_1/amd", "share_of_atoms": 0.2, "formation_energy_eV_per_atom": -3.301, "structure_is_from": "the Materials Project"}], "energy_above_that_mixture_meV_per_atom": -2}, "notes_on_the_results": {"notes": ["The lowest orders that were compared lie within 1 meV per magnetic atom of each other, so in this method the crystal would order only below about 10 K, if at all, unless other pairs of spins couple more strongly.", "Through its 6 O, Ti shares a face with 1 V, and corners with 2 Ti (Ti–O–Ti 139°), 1 V and 4 P. Through its 6 O, V shares faces with 2 Ti, and corners with 2 Ti and 4 P. Through its 4 O, P shares corners with 4 Ti and 2 V.", "The TiO₂ in the mixture lies 8 meV per atom below its usual form, which is in space group P4_2/mnm (COD 9001681).", "The magnetic order is undecided, since the lowest states are too close to rank with confidence.", "The gap depends on the order: in r²SCAN+U and on the same k-points, another state, with a net moment of 3.0 μB per formula unit, has a gap that is 0.06 eV narrower.", "Occupations of the d shells' natural orbitals, out of 1 for each spin, with U = 1.4 eV on Ti and 1 eV on V: Ti, majority 0.30, 0.25, 0.23, 0.17, 0.13 and minority 0.29, 0.23, 0.20, 0.17, 0.15; V, majority 0.99, 0.94, 0.89, 0.16, 0.14 and minority 0.14, 0.12, 0.04 × 2, 0.03.", "The band gap is direct, at Γ."]}, "run_times": {"relaxation_and_ground_state": ["The learned potential PET-OMat, first guess at the structure, which DFT may not use (30 atoms): 13 s on 4 vCPUs (AMD EPYC).", "r²SCAN+U single point, 18 runs: from 11 s (30 atoms, 3×3×3 k-mesh, spin-polarised) to 65 s (60 atoms, 30 k-points, spin-polarised, light settings) on 16 vCPUs (AMD EPYC), summing to 9.7 min.", "r²SCAN+U relaxation, 2 runs (30 atoms, spin-polarised): 20 s (60 k-points, 2 steps) and 23 s (3×3×3 k-mesh, 7 steps) on 16 vCPUs (AMD EPYC).", "r²SCAN+U single point with band energies, 2 runs (30 atoms, 5×5×5 k-mesh, spin-polarised): 45 s (bands at 15 k-points) and 76 s (bands at 184 k-points) on 16 vCPUs (AMD EPYC).", "Together these used 3.3 vCPU-hours."]}}